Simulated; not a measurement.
{"formula": "C16H28Mg3N2O24", "space_group": "P-1", "property": "Bader charges", "method": {"name": "r²SCAN+rVV10, with Bader's analysis of the density", "program": "our DFT code", "known_error": "In our tests on over 100 crystals, our DFT code's and VASP's mean charges of an element differed by 0.01 e in the median, and by about 0.3 e at most, in perchlorates, where our DFT code's match a calculation with all the electrons."}, "notes": ["Sites are numbered by element in the order of the structure's list, and are given only where an element's atoms differ by 0.05 e or more.", "A Bader charge is not an oxidation state: in a salt it's usually smaller, and in an alloy it also counts how the atoms share the space.", "Our own script averages the atoms' charges, and gives any maximum of the density on a bond between two like atoms of a non-metal or metalloid to those atoms.", "The remaining notes are on the crystal's structure and ground state.", "The gap in r²SCAN+rVV10 is typically 20 to 30% too narrow, by our tests."], "structure": {"cell": {"a": 7.123, "b": 8.899, "c": 10.916, "alpha": 74.49, "beta": 74.66, "gamma": 78.29}, "sites": [["N", "2i", 0.2807, 0.3795, 0.3238], ["H", "2i", 0.041, 0.0025, 0.7494], ["H", "2i", 0.0664, 0.7412, 0.7033], ["H", "2i", 0.0886, 0.6865, 0.995], ["H", "2i", 0.0908, 0.8644, 0.5704], ["H", "2i", 0.1093, 0.1566, 0.7581], ["H", "2i", 0.1233, 0.2495, 0.036], ["H", "2i", 0.2401, 0.5396, 0.8403], ["H", "2i", 0.2255, 0.4818, 0.7201], ["H", "2i", 0.2861, 0.6026, 0.5256], ["H", "2i", 0.3419, 0.9578, 0.0557], ["H", "2i", 0.3412, 0.7226, 0.1096], ["H", "2i", 0.355, 0.7921, 0.6929], ["H", "2i", 0.349, 0.9739, 0.6295], ["H", "2i", 0.3962, 0.986, 0.9015], ["Mg", "1a", 0, 0, 0], ["Mg", "2i", 0.294, 0.1367, 0.3227], ["C", "2i", 0.2538, 0.2831, 0.5517], ["C", "2i", 0.2766, 0.4185, 0.434], ["C", "2i", 0.2877, 0.4244, 0.0984], ["C", "2i", 0.2912, 0.5709, 0.4357], ["C", "2i", 0.2998, 0.4862, 0.2116], ["C", "2i", 0.3163, 0.6827, 0.318], ["C", "2i", 0.3224, 0.64, 0.2032], ["C", "2i", 0.3271, 0.8484, 0.3182], ["O", "2i", 0.007, 0.8454, 0.6587], ["O", "2i", 0.0185, 0.2251, 0.0047], ["O", "2i", 0.0221, 0.0764, 0.8043], ["O", "2i", 0.2228, 0.5769, 0.7501], ["O", "2i", 0.2369, 0.3077, 0.6622], ["O", "2i", 0.2514, 0.1514, 0.5286], ["O", "2i", 0.2699, 0.5219, 0.9942], ["O", "2i", 0.2795, 0.8907, 0.4253], ["O", "2i", 0.2894, 0.2773, 0.1213], ["O", "2i", 0.2979, 0.9524, 0.9797], ["O", "2i", 0.3775, 0.9471, 0.2127], ["O", "2i", 0.4087, 0.885, 0.6896]], "relaxed_in": "r²SCAN+rVV10", "starting_structure": "a measured one from the Crystallography Open Database"}, "values": {"mean_charges_e": {"N": -1.4, "H": 0.57, "Mg": 1.78, "C": 0.8, "O": -1.3}, "charges_of_unlike_sites_e": {"H1": 0.62, "H2": 0.65, "H3": 0.64, "H4": 0.64, "H5": 0.64, "H6": 0.64, "H7": 0.64, "H8": 0.64, "H9": 0.11, "H10": 0.64, "H11": 0.16, "H12": 0.61, "H13": 0.64, "H14": 0.64, "C1": 1.75, "C2": 0.55, "C3": 1.77, "C4": -0.01, "C5": 0.56, "C6": 0.01, "C7": 0.01, "C8": 1.72}, "mean_basin_volumes_Å3": {"N": 13.2, "H": 2.2, "Mg": 4.6, "C": 8.0, "O": 16.8}}, "ground_state": {"method": "r²SCAN+rVV10", "program": "our DFT code", "energy_above_hull_meV_per_atom": 93, "magnetic_order": "none"}, "run_times": {"this_property": ["Our DFT code, r²SCAN+rVV10 single point with Bader charges (73 atoms, 72 k-points): 58 s on 16 vCPUs (AMD EPYC)."]}}